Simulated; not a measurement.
{"series": "P adatoms on faces of Pt", "what_changes": "the face", "about": "These values are gathered from the members' own records, and the series may have further members that aren't given here. A pair of members is compared in the methods that have both. The methods disagree on it if two put it in opposite orders, each by more than any stated margin, and it's otherwise too close to tell if one is within that margin. Signs are counted likewise. A percentage is null where the mean size is within the margin. Agreement between methods doesn't show that they're right.", "quantities": [{"quantity": "barrier for hopping, in the easiest direction, in eV", "methods_and_checks": ["Plane-wave PAW in the DFT code. Sites and paths were searched on a learned potential that was corrected to each member's first method, and were converged in every semilocal one, while any hybrid's values are single points. A barrier for hopping is the highest saddle on the lowest route that was found from the adatom's lowest site to a copy of it, less that site's energy. On flat faces, mostly of metals, r²SCAN+rVV10's barriers have a median error of 26% against 87 measurements, which misses our mark of 20%."], "members": [{"member": "Pt(100)", "r²SCAN+rVV10": 1.375, "PBEsol": 1.418, "RPBE": 1.258}, {"member": "Pt(111)", "note": "Its own record lists a doubt.", "r²SCAN+rVV10": 0.568, "PBEsol": 0.529, "RPBE": 0.518}], "agreement": {"margin": 0.02, "all methods": {"on_each_member's_sign": {"agree": 2, "disagree": 0}, "on_each_pair's_order": {"agree": 1, "disagree": 0}}, "PBEsol against r²SCAN+rVV10": {"on_each_member's_sign": {"agree": 2, "disagree": 0}, "on_each_pair's_order": {"agree": 1, "disagree": 0}, "mean_difference": 0.002, "mean_absolute_difference_as_percent_of_the_mean_size": 4.2, "mean_absolute_difference_in_changes_between_members_as_percent_of_their_mean_size": 10.2}, "RPBE against r²SCAN+rVV10": {"on_each_member's_sign": {"agree": 2, "disagree": 0}, "on_each_pair's_order": {"agree": 1, "disagree": 0}, "mean_difference": -0.0835, "mean_absolute_difference_as_percent_of_the_mean_size": 8.6, "mean_absolute_difference_in_changes_between_members_as_percent_of_their_mean_size": 8.3}}}, {"quantity": "adsorption energy, in eV", "methods_and_checks": ["Plane-wave PAW in the DFT code. Sites and paths were searched on a learned potential that was corrected to each member's first method, and were converged in every semilocal one, while any hybrid's values are single points. An adsorption energy is from the clean slab and the free atom, and is negative where the atom binds. Against 26 measured adsorption energies of metal atoms, nearly all on metals, r²SCAN+rVV10's median error is 26% (0.53 eV; always guessing the measured median gives 15%), and it binds too strongly in 21. That misses our mark of 10%."], "members": [{"member": "Pt(100)", "r²SCAN+rVV10": -6.803, "PBEsol": -7.088, "RPBE": -5.988}, {"member": "Pt(111)", "note": "Its own record lists a doubt.", "r²SCAN+rVV10": -5.89, "PBEsol": -6.107, "RPBE": -5.208}], "agreement": {"margin": 0.02, "all methods": {"on_each_member's_sign": {"agree": 2, "disagree": 0}, "on_each_pair's_order": {"agree": 1, "disagree": 0}}, "PBEsol against r²SCAN+rVV10": {"on_each_member's_sign": {"agree": 2, "disagree": 0}, "on_each_pair's_order": {"agree": 1, "disagree": 0}, "mean_difference": -0.251, "mean_absolute_difference_as_percent_of_the_mean_size": 4.0, "mean_absolute_difference_in_changes_between_members_as_percent_of_their_mean_size": 7.4}, "RPBE against r²SCAN+rVV10": {"on_each_member's_sign": {"agree": 2, "disagree": 0}, "on_each_pair's_order": {"agree": 1, "disagree": 0}, "mean_difference": 0.748, "mean_absolute_difference_as_percent_of_the_mean_size": 11.8, "mean_absolute_difference_in_changes_between_members_as_percent_of_their_mean_size": 14.6}}}]}